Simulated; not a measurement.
{"property": "adsorption energy beyond DFT", "adsorbate": "BCl3", "adsorbate_name": "boron trichloride", "adsorbate_formula": "BCl3", "surface": "α-cristobalite SiO₂(101) with 4.9 single silanols per nm²", "series": ["Adsorption of chlorinating gases on α-cristobalite SiO₂(101) with 4.9 single silanols per nm², changing the gas", "Adsorption of compounds of B on α-cristobalite SiO₂(101) with 4.9 single silanols per nm², changing the ligands", "Adsorption of the compounds MCl3 on α-cristobalite SiO₂(101) with 4.9 single silanols per nm², changing the central atom M", "Adsorption of BCl3 on hydroxylated crystalline oxides, changing the oxide", "Adsorption of BCl3 on hydroxylated SiO₂, changing its form and face", "Adsorption of BCl3 on the metals, nitrides and oxides that meet in selective deposition, changing the surface", "Adsorption of BCl3 on α-cristobalite SiO₂(101), changing how the surface is ended"], "definition": "The energy of the slab with one adsorbate, less those of the relaxed clean slab and the free adsorbate, so that a negative one means binding. It has no zero-point, thermal or spin–orbit term.", "slab": "The slab was cut from the bulk crystal, with two sheets of tetrahedra. Its lowest layers are held at the bulk's places, and their cut bonds are capped with H. Its top was annealed with the learned potential PET-MAD-S 1.6, and r²SCAN+rVV10 then chose among several forms. Its cell has 64 O, 32 Si and 16 H, and one adsorbate on one side, which is 0.61 per nm².", "structures": "A value beyond DFT is from single points on r²SCAN+rVV10's lattice and structures, and not at its own minimum. The structure with the adsorbate is the lowest found in which it stays whole, from poses that learned potentials proposed. Its B is bonded to 1 O of the surface. It accepts 1 hydrogen bond.", "methods": {"RPA": "Exact exchange and the RPA's correlation on PBEsol's orbitals, with PAW, cutoffs of 570 eV for the orbitals and 200 eV for the response, and the DFT code's own corrections for that cutoff and for the mesh. It takes the whole slab, without spin, in a cell 22 Å high, with the Γ point, and the free adsorbate in a box. rSE adds renormalised single excitations.", "CCSD(T)-corrected": "The slab's value in RPA+rSE, plus CCSD(T)'s less RPA+rSE's on the slab's atoms that lie round the adsorbate, which are cut alike from the clean slab. With H on their 12 cut bonds they make a cluster of 2 separate pieces, H14O9Si6 and H2O. CCSD(T) is MP2, extrapolated from triple- and quadruple-zeta sets with half of the counterpoise correction, plus its difference from MP2 in the smaller set, with frozen cores, frozen natural orbitals and a tolerance of 1 meV. The sets are correlation-consistent, with diffuse functions on Cl and O. The cluster's RPA is extrapolated like its MP2, and its functionals take the larger set.", "the functionals": "Plane-wave PAW DFT, with a dipole correction and Gaussian smearing of 0.01 eV, extrapolated to none. r²SCAN+rVV10 relaxed the slabs at a cutoff of 570 eV with the Γ point. rev-vdW-DF2, RPBE-D3, HSE06-D3 and ωB97M-V are self-consistent single points on those structures, at 510 eV (570 for ωB97M-V). D3 is the dftd3 library's, with zero damping for RPBE and Becke–Johnson damping for HSE06. The free adsorbate is in a box, at Γ. The DFT code's cutoffs are the middle of a smooth edge, and its single points have its search for lower electronic states. The slab's runs have no spin, and that with the adsorbate was tested for a magnetic state."}, "known_errors": {"beyond DFT": "This sort of face and adsorbate is unchecked against measurements. Against 14 measured energies of small molecules on hydroxylated silica, CCSD(T)-corrected erred by 0.43 eV (79%) on average, nearly all by binding too strongly, which missed our marks; r²SCAN+rVV10 erred by 0.51 eV (95%) in the same cases. All but one set a powder against the best site of one patch of glass, which is a hollow or a strained Si. In tests of convergence alone, a finer mesh or a higher response cutoff moved the RPA by 0.01 eV (1%) on average. A larger cluster moved the corrected value by 0.01 eV (1%). It also keeps the difference between RPA+rSE in plane waves and in Gaussians, which was 0.02 eV (2%) on average and 0.09 eV at most.", "the functionals": "Against 14 measured energies of small molecules on hydroxylated silica, r²SCAN+rVV10 failed our check. It missed them by 0.51 eV on average (95% of their mean), mostly binding too strongly, and changes between like cases by 0.30 eV (326%). The other methods' errors in the energies were 83% in rev-vdW-DF2, 78% in RPBE-D3, 101% in HSE06-D3 and 93% in ωB97M-V. All but one of those cases set a powder against the best site of a small patch of glass, which has deep hollows and strained Si. They leave out additions across a Si–O bond, by a rule made after the first results. On quartz, the one crystal, r²SCAN+rVV10's error was 5%. None of those adsorbates had B or Cl. In 76 adsorptions of molecules on silicon and, less often, its oxide and nitride, mostly weak ones, the mean differences from our values corrected to CCSD(T) were 8% (0.05 eV) for r²SCAN+rVV10, 10% for rev-vdW-DF2, 12% for ωB97M-V, 15% for RPBE-D3 and 17% for HSE06-D3. In 70 random cases, two searches that were at least as thorough as this one differed by over 0.05 eV in five (by up to 1.2 eV, or about 50%), and in a sixth only one of them found a minimum with the molecule whole. So a lower structure is missed in a few per cent or more. In 25 cases, 1.3 to 2 times the area moved the energy by 0.02 eV on average (1%), and 0.19 at most. In 27 cases on nine crystalline faces, a slab half as thick again moved it by 0.01 eV on average (1%) and 0.08 at most, but on rutile TiO₂(110) the thickness moved it by up to 0.3 eV (12%)."}, "adsorption_energy_eV": {"CCSD(T)-corrected": -0.63, "RPA+rSE": -0.6, "RPA": -0.52, "r²SCAN+rVV10": -0.68, "rev-vdW-DF2": -0.58, "RPBE-D3": -0.4, "HSE06-D3": -0.74, "ωB97M-V": -0.71}, "agreement": "All the methods agree on the sign.", "by_how_much_each_binds_more_than_that_CCSD(T)_value_percent": {"RPA+rSE": -5, "RPA": -17, "r²SCAN+rVV10": 8, "rev-vdW-DF2": -8, "RPBE-D3": -37, "HSE06-D3": 17, "ωB97M-V": 13}, "parts_of_RPA+rSE_eV": {"without_correlation": 0.15, "RPA_correlation": -0.67, "single_excitations": -0.08}, "the_cluster": {"adsorption_energy_on_it_alone_eV": {"r²SCAN+rVV10": -0.74, "ωB97M-V": -0.75, "Hartree–Fock": -0.05, "MP2": -0.76, "RPA": -0.57, "RPA+rSE": -0.66, "CCSD(T)": -0.7}, "the_slab's_CCSD(T)_value_with_r²SCAN+rVV10_in_place_of_RPA+rSE_eV": -0.64, "whole_counterpoise_correction_of_extrapolated_MP2_eV": 0.025, "largest_T1_diagnostic": 0.012, "structure": {"about": "In Å, with z along the outward normal. The cluster's last 12 H are its caps.", "adsorbate": ["B 0.00 0.00 0.00", "Cl -0.49 1.77 -0.04", "Cl -1.37 -1.11 0.56", "Cl 1.54 -0.31 0.89"], "cluster": ["O -2.89 0.02 -4.32", "Si 1.71 -1.78 -4.34", "Si -2.07 1.41 -4.29", "O 0.65 -0.60 -4.00", "O -3.02 2.65 -3.91", "Si 2.78 2.36 -3.68", "O -2.54 -2.39 -3.25", "Si -3.43 -1.03 -3.20", "O -0.88 1.36 -3.18", "Si 0.47 0.55 -2.90", "Si -3.26 3.78 -2.77", "O 1.73 1.52 -2.76", "O 0.56 -3.29 -1.84", "O -3.33 -0.29 -1.78", "H 1.40 -3.42 -1.36", "H -2.83 -0.66 -1.03", "O 0.25 -0.39 -1.50", "O -3.58 3.12 -1.33", "H 0.33 -1.37 -1.61", "H -2.95 2.51 -0.94", "H 2.34 -1.48 -5.66", "H 1.00 -3.08 -4.42", "H 2.75 -1.75 -3.28", "H -1.45 1.65 -5.62", "H 2.32 2.20 -5.09", "H 4.14 1.80 -3.47", "H 2.85 3.79 -3.29", "H -2.61 -3.31 -3.50", "H -4.81 -1.46 -3.54", "H -4.49 4.54 -3.13", "H -2.10 4.71 -2.72", "H 0.45 -3.79 -2.65"]}}, "run_times": ["r²SCAN+rVV10 and ωB97M-V on capped clusters or the free adsorbate, in a quadruple-zeta basis, in the DFT code (36 atoms): 11 s on one H200.", "r²SCAN+rVV10 and ωB97M-V on capped clusters or the free adsorbate, in a quadruple-zeta basis, in the DFT code (4 atoms): 3 s on 16 vCPUs (AMD EPYC).", "MP2 on capped clusters or the adsorbate, in triple- and quadruple-zeta bases, in the DFT code (36 atoms): 87 s on one H200.", "MP2 on capped clusters or the adsorbate, in triple- and quadruple-zeta bases, in the DFT code (4 atoms): 3 s on 16 vCPUs (AMD EPYC).", "the RPA on PBEsol's orbitals, for capped clusters or the adsorbate, in triple- and quadruple-zeta bases, in the DFT code (36 atoms): 110 s on one H200.", "the RPA on PBEsol's orbitals, for capped clusters or the adsorbate, in triple- and quadruple-zeta bases, in the DFT code (4 atoms): 10 s on 16 vCPUs (AMD EPYC).", "CCSD(T) on capped clusters or the free adsorbate, in a triple-zeta basis, in the DFT code (36 atoms): 36 s on one H200.", "CCSD(T) on capped clusters or the free adsorbate, in a triple-zeta basis, in the DFT code (4 atoms): 4 s on 16 vCPUs (AMD EPYC).", "the RPA on PBEsol's orbitals, in the DFT code, 2 runs (112 to 116 atoms): 83 to 85 s each on one H200.", "the RPA on PBEsol's orbitals, in the DFT code (4 atoms): 23 s on one H100."]}